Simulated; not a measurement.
{"material": "amorphous Ga₀.₉Ti₀.₁O₁.₅₅ on InAlAs₂", "family": "amorphous insulators on silicon, germanium and other cubic channels", "design": {"channel": "InAlAs2", "host": "Ga", "guest": "Ti", "share": 0.1, "nitrogen": 0}, "what": "one periodic stack of amorphous Ga₀.₉Ti₀.₁O₁.₅₅ and InAlAs₂(001), with two interfaces", "formula": "Al24Ga58In24Ti6As40O111", "method": "A stack is periodic, with two abrupt interfaces on InAlAs₂(001), and has no native oxide, interlayer, hydrogen or fixed charge. Both of the channel's faces end in Al and In. The insulator has just enough extra anions to take the electrons of the faces' cut bonds. The channel is an unstrained, ordered cell of eight atoms, and not a random alloy. The insulator was melted and quenched between the faces by the learned potential PET-MAD, with every mass set to 25 u, under restraints that keep the channel whole, its back bonds free of anions, the anions apart and the film unpolarised. Then r²SCAN relaxed it for up to about eight steps at one k-point, with the channel's inner planes held, and lined up the two sides by the potentials at their atoms. The insulator's edges are medians over 6 cells of the glass alone, which PET-MAD quenched and r²SCAN relaxed. They are from PBE0 with 1/ε∞ of exact exchange, in one snapshot of PET-MAD's zero-point and 300 K vibrations. The channel's edges are HSE06's at r²SCAN's lattice, with the valence edge raised as spin–orbit coupling raises r²SCAN's. The code is our DFT code, but for the channel's lattice and spin–orbit shift and the glass's ε∞, which are VASP's.", "check_against_measurements": {"summary": "This method failed its check, against internal photoemission from one group on 12 channels and photoemission from seven groups on silicon. Between channels, a change in the insulator's conduction edge over the channel's valence edge was 0.68 eV off (root mean square), where 0.5 was allowed and predicting no change gives 0.70. A change of insulator was 0.69 eV off for electrons, against 0.64, and 0.87 for holes, against 0.92. Without silica, both were about twice as far off as predicting no change. Against internal photoemission, the conduction edges of insulators other than silica lay 0.5 eV too low on silicon, on average, and 0.5 eV too high on germanium. Barriers for holes were 0.7 eV too high on average, and Al₂O₃'s and HfO₂'s on silicon 0.9 to 2.3 eV too high. Nine of the alloy channels weren't compared, SiGe among them. The channel's gap, which the barrier for electrons subtracts, is unchecked, as are the density, the permittivity and the bonds.", "properties": {}}, "caveats": ["The potential feels no long-range field, and it sets where the ions near the interface end up, and so the interface's dipole. Melting eight pairs again in r²SCAN moved their mean barriers by up to 0.7 eV, and the standard errors leave that out.", "A stack has a gap if r²SCAN gives it over 0.3 eV at its one k-point. The others are averaged in, and the mean is unsound if they are the majority.", "By our own rule, a cell is partly crystallised if its cations' strongest Bragg peak is over half a perfect crystal's. Glassy ones have 0.15 to 0.4 of it, and some lie between.", "The hybrid's gaps of these glasses can miss those of real films by about 2 eV either way. Silica's is 9.9 eV against a measured 8.9 (Afanas'ev and Stesmans, 2000)."], "this_stack": {"electron_barrier_ev": 0.456, "hole_barrier_ev": 3.021, "r2scan_gap_at_one_k_point_ev": 1.418}, "mean_of_all_stacks": {"electron_barrier_ev": 0.119, "hole_barrier_ev": 3.359, "percent_with_a_gap": 100.0}, "partly_crystallised": false, "strongest_bragg_peak_of_the_cations": 0.21, "mean_atom_of_the_channel_faces": {"bonds_to_insulator_anions": 2.125, "bonds_to_insulator_cations": 0.25, "bonds_along_the_face": 0.0, "share_with_under_four_bonds": 0.0}, "largest_force_left_ev_angstrom": 0.084, "quench_ps": 14.7, "structure_from_learned_potential": {"lattice_angstrom": [[11.771, 0.0, 0.0], [0.0, 11.771, 0.0], [0.0, 0.0, 32.754]], "sites_fractional": [["Al", 0.0366, 0.0017, 0.4419], ["In", 0.2327, 0.2635, 0.4583], ["Al", 0.9696, 0.4909, 0.45], ["In", 0.2764, 0.7661, 0.4518], ["Al", 0.4916, 0.0136, 0.4432], ["In", 0.7643, 0.2635, 0.4445], ["Al", 0.5589, 0.5498, 0.4552], ["In", 0.7858, 0.7816, 0.4532], ["As", 0.1037, 0.3758, 0.4063], ["As", 0.3783, 0.1492, 0.4034], ["As", 0.1332, 0.8642, 0.3984], ["As", 0.4065, 0.6308, 0.4085], ["As", 0.6125, 0.3849, 0.4076], ["As", 0.8973, 0.1258, 0.4042], ["As", 0.6224, 0.8802, 0.4073], ["As", 0.8899, 0.6375, 0.404], ["Al", 0.0032, 0.253, 0.3585], ["In", 0.26, 0.0097, 0.3592], ["Al", 0.0051, 0.751, 0.3578], ["In", 0.2533, 0.5011, 0.3639], ["Al", 0.5015, 0.257, 0.3599], ["In", 0.7536, 0.0034, 0.3603], ["Al", 0.5077, 0.7556, 0.3602], ["In", 0.752, 0.5063, 0.3608], ["As", 0.1142, 0.125, 0.3145], ["As", 0.3858, 0.375, 0.3145], ["As", 0.1142, 0.625, 0.3145], ["As", 0.3858, 0.875, 0.3145], ["As", 0.6142, 0.125, 0.3145], ["As", 0.8858, 0.375, 0.3145], ["As", 0.6142, 0.625, 0.3145], ["As", 0.8858, 0.875, 0.3145], ["Al", 0.0, 0.0, 0.2695], ["In", 0.25, 0.25, 0.2695], ["Al", 0.0, 0.5, 0.2695], ["In", 0.25, 0.75, 0.2695], ["Al", 0.5, 0.0, 0.2695], ["In", 0.75, 0.25, 0.2695], ["Al", 0.5, 0.5, 0.2695], ["In", 0.75, 0.75, 0.2695], ["As", 0.1142, 0.375, 0.2246], ["As", 0.3858, 0.125, 0.2246], ["As", 0.1142, 0.875, 0.2246], ["As", 0.3858, 0.625, 0.2246], ["As", 0.6142, 0.375, 0.2246], ["As", 0.8858, 0.125, 0.2246], ["As", 0.6142, 0.875, 0.2246], ["As", 0.8858, 0.625, 0.2246], ["Al", 0.0, 0.25, 0.1797], ["In", 0.25, 0.0, 0.1797], ["Al", 0.0, 0.75, 0.1797], ["In", 0.25, 0.5, 0.1797], ["Al", 0.5, 0.25, 0.1797], ["In", 0.75, 0.0, 0.1797], ["Al", 0.5, 0.75, 0.1797], ["In", 0.75, 0.5, 0.1797], ["As", 0.1142, 0.125, 0.1348], ["As", 0.3858, 0.375, 0.1348], ["As", 0.1142, 0.625, 0.1348], ["As", 0.3858, 0.875, 0.1348], ["As", 0.6142, 0.125, 0.1348], ["As", 0.8858, 0.375, 0.1348], ["As", 0.6142, 0.625, 0.1348], ["As", 0.8858, 0.875, 0.1348], ["Al", 0.995, 0.007, 0.0865], ["In", 0.2475, 0.2451, 0.0882], ["Al", 0.0035, 0.4969, 0.0877], ["In", 0.2459, 0.7477, 0.089], ["Al", 0.5045, 0.9995, 0.0896], ["In", 0.7487, 0.2489, 0.0867], ["Al", 0.5051, 0.4963, 0.093], ["In", 0.7489, 0.7537, 0.0882], ["As", 0.1028, 0.3566, 0.0423], ["As", 0.392, 0.123, 0.0441], ["As", 0.108, 0.8763, 0.0427], ["As", 0.3884, 0.6116, 0.0509], ["As", 0.613, 0.3849, 0.0437], ["As", 0.8742, 0.1284, 0.0351], ["As", 0.6153, 0.8819, 0.0417], ["As", 0.8914, 0.6313, 0.0448], ["Al", 0.9622, 0.2754, 0.987], ["In", 0.292, 0.953, 0.0072], ["Al", 0.9674, 0.7779, 0.9965], ["In", 0.2629, 0.4748, 0.0079], ["Al", 0.4862, 0.2711, 0.9993], ["In", 0.7447, 0.996, 0.985], ["Al", 0.5018, 0.7335, 0.0065], ["In", 0.7532, 0.5127, 0.0002], ["Ga", 0.5312, 0.1848, 0.7393], ["Ti", 0.4025, 0.4903, 0.6236], ["O", 0.3717, 0.2163, 0.7434], ["O", 0.4872, 0.5328, 0.5029], ["O", 0.6931, 0.626, 0.6175], ["O", 0.2541, 0.6296, 0.607], ["O", 0.8472, 0.8493, 0.975], ["O", 0.8657, 0.5496, 0.5362], ["Ga", 0.147, 0.5128, 0.6228], ["Ga", 0.0383, 0.9414, 0.8677], ["Ga", 0.4882, 0.8117, 0.8534], ["O", 0.2365, 0.3143, 0.8125], ["O", 0.8293, 0.39, 0.8807], ["O", 0.2195, 0.8805, 0.5914], ["Ga", 0.9946, 0.604, 0.5583], ["O", 0.2792, 0.4367, 0.4805], ["O", 0.0321, 0.2763, 0.8512], ["Ga", 0.7834, 0.0209, 0.8747], ["O", 0.6062, 0.5334, 0.8875], ["O", 0.1483, 0.5811, 0.9836], ["Ga", 0.2957, 0.0372, 0.9005], ["O", 0.1197, 0.7915, 0.6618], ["O", 0.1439, 0.0604, 0.8848], ["Ga", 0.7247, 0.7645, 0.64], ["Ga", 0.2171, 0.7757, 0.5459], ["O", 0.5317, 0.178, 0.5649], ["Ga", 0.6745, 0.4079, 0.8693], ["Ti", 0.6292, 0.1306, 0.5246], ["O", 0.5151, 0.9568, 0.8379], ["Ga", 0.1774, 0.495, 0.7247], ["Ga", 0.933, 0.3489, 0.7356], ["Ga", 0.0903, 0.9842, 0.7785], ["Ga", 0.1011, 0.7433, 0.7584], ["O", 0.4916, 0.7529, 0.9068], ["Ga", 0.034, 0.6464, 0.8531], ["Ga", 0.4014, 0.3993, 0.5145], ["Ga", 0.3107, 0.2095, 0.5467], ["O", 0.2645, 0.4097, 0.6363], ["O", 0.38, 0.9259, 0.4619], ["O", 0.1666, 0.2511, 0.5231], ["Ga", 0.4679, 0.7214, 0.6874], ["O", 0.0504, 0.7488, 0.5487], ["O", 0.152, 0.2244, 0.6826], ["O", 0.3639, 0.7172, 0.8321], ["Ga", 0.1336, 0.0158, 0.5933], ["Ga", 0.8727, 0.2838, 0.8362], ["O", 0.8924, 0.7145, 0.8671], ["O", 0.0136, 0.7464, 0.9464], ["O", 0.1821, 0.8676, 0.5008], ["Ga", 0.1979, 0.3958, 0.8598], ["Ga", 0.1233, 0.9391, 0.6845], ["O", 0.0134, 0.6538, 0.797], ["O", 0.6075, 0.7933, 0.677], ["O", 0.754, 0.9205, 0.8326], ["O", 0.4316, 0.5842, 0.6646], ["Ti", 0.6295, 0.6574, 0.9207], ["O", 0.1735, 0.5479, 0.8467], ["O", 0.3266, 0.4529, 0.7358], ["O", 0.008, 0.594, 0.6149], ["O", 0.6194, 0.1084, 0.781], ["Ga", 0.7396, 0.281, 0.671], ["Ga", 0.7608, 0.7603, 0.8388], ["Ga", 0.8123, 0.3819, 0.5258], ["O", 0.5991, 0.5457, 0.754], ["Ga", 0.4747, 0.6612, 0.5424], ["Ga", 0.2436, 0.8155, 0.8392], ["O", 0.6037, 0.7286, 0.8276], ["O", 0.7635, 0.0511, 0.5435], ["O", 0.1872, 0.8571, 0.7896], ["O", 0.05, 0.568, 0.4841], ["O", 0.5267, 0.3088, 0.7839], ["O", 0.2164, 0.6392, 0.7479], ["O", 0.7774, 0.1597, 0.8474], ["Ga", 0.8936, 0.1212, 0.5614], ["O", 0.6843, 0.6183, 0.472], ["O", 0.777, 0.5771, 0.9406], ["Ga", 0.2424, 0.1557, 0.7219], ["O", 0.3997, 0.1584, 0.9078], ["Ga", 0.753, 0.0385, 0.6347], ["Ga", 0.8739, 0.794, 0.919], ["Ga", 0.5189, 0.2254, 0.6186], ["O", 0.0833, 0.3855, 0.7488], ["O", 0.8347, 0.4679, 0.7462], ["O", 0.6221, 0.7247, 0.5434], ["O", 0.3907, 0.1851, 0.6496], ["O", 0.4868, 0.5602, 0.5842], ["O", 0.3758, 0.3473, 0.9737], ["Ga", 0.3707, 0.358, 0.7804], ["O", 0.2709, 0.659, 0.512], ["O", 0.3879, 0.805, 0.9847], ["O", 0.0102, 0.0066, 0.5552], ["O", 0.1938, 0.3007, 0.9063], ["O", 0.1056, 0.7956, 0.8658], ["O", 0.9464, 0.9172, 0.4712], ["Ga", 0.2403, 0.252, 0.6362], ["O", 0.2297, 0.1431, 0.5937], ["O", 0.7282, 0.8957, 0.606], ["Ga", 0.3484, 0.8022, 0.9287], ["O", 0.3659, 0.8255, 0.6662], ["O", 0.9959, 0.1963, 0.9449], ["Ga", 0.5714, 0.158, 0.9151], ["O", 0.1509, 0.0831, 0.4624], ["Ga", 0.6683, 0.4129, 0.7601], ["O", 0.8179, 0.8055, 0.5207], ["O", 0.6548, 0.2915, 0.7197], ["O", 0.3872, 0.2475, 0.4963], ["O", 0.3309, 0.9005, 0.8747], ["O", 0.8885, 0.3982, 0.9717], ["O", 0.3458, 0.4357, 0.8849], ["O", 0.4604, 0.7102, 0.7441], ["O", 0.9079, 0.9465, 0.8991], ["O", 0.9956, 0.0023, 0.82], ["Ga", 0.6268, 0.9585, 0.8007], ["Ti", 0.432, 0.947, 0.5634], ["O", 0.8663, 0.3996, 0.4714], ["O", 0.7623, 0.9835, 0.6854], ["O", 0.8765, 0.1299, 0.6178], ["O", 0.0565, 0.8984, 0.7324], ["O", 0.6855, 0.0451, 0.9201], ["O", 0.9328, 0.2609, 0.783], ["O", 0.3326, 0.046, 0.5348], ["Ti", 0.0013, 0.6803, 0.6661], ["O", 0.1095, 0.4801, 0.5577], ["Ga", 0.3322, 0.5779, 0.8581], ["Ga", 0.8911, 0.4803, 0.9222], ["Ga", 0.1266, 0.6368, 0.9343], ["O", 0.8718, 0.7468, 0.6559], ["O", 0.7161, 0.2573, 0.5078], ["Ga", 0.2575, 0.7673, 0.6332], ["O", 0.7484, 0.3989, 0.635], ["Ga", 0.2597, 0.9981, 0.4879], ["O", 0.5904, 0.6518, 0.9755], ["O", 0.5841, 0.0916, 0.4741], ["O", 0.5693, 0.9565, 0.5385], ["O", 0.266, 0.6756, 0.9102], ["Ga", 0.4013, 0.0202, 0.6661], ["O", 0.7188, 0.7749, 0.9024], ["O", 0.7224, 0.3594, 0.8139], ["Ti", 0.6507, 0.4841, 0.6067], ["O", 0.5249, 0.3843, 0.6287], ["O", 0.5168, 0.0422, 0.7055], ["O", 0.064, 0.0342, 0.6448], ["O", 0.9214, 0.2755, 0.5467], ["Ga", 0.974, 0.8691, 0.5229], ["O", 0.5792, 0.2109, 0.966], ["Ga", 0.6139, 0.6946, 0.771], ["O", 0.3618, 0.3559, 0.567], ["Ga", 0.3476, 0.3111, 0.9197], ["Ga", 0.0717, 0.3194, 0.5589], ["O", 0.4545, 0.9823, 0.6149], ["O", 0.1052, 0.5384, 0.6776], ["O", 0.1429, 0.1291, 0.7652], ["O", 0.2629, 0.015, 0.6952], ["O", 0.0729, 0.2962, 0.6147], ["Ga", 0.1833, 0.5296, 0.5063], ["O", 0.5889, 0.269, 0.8738], ["O", 0.3896, 0.506, 0.8088], ["O", 0.8966, 0.2638, 0.6885], ["Ga", 0.6335, 0.9299, 0.7073], ["Ga", 0.094, 0.264, 0.7922], ["Ga", 0.3686, 0.5948, 0.7629], ["O", 0.9827, 0.6744, 0.723], ["O", 0.0227, 0.5476, 0.902], ["Ga", 0.0765, 0.1987, 0.8994], ["Ga", 0.6328, 0.2212, 0.8201], ["O", 0.6568, 0.1698, 0.6412], ["O", 0.2763, 0.9472, 0.9453], ["O", 0.3927, 0.7935, 0.5539], ["Ga", 0.8897, 0.6106, 0.7632], ["O", 0.6853, 0.4602, 0.5507], ["Ga", 0.7004, 0.8752, 0.5504], ["Ga", 0.0034, 0.1931, 0.6517], ["O", 0.6334, 0.8613, 0.7572], ["O", 0.7759, 0.6916, 0.7857], ["Ga", 0.7227, 0.612, 0.5277]]}, "structure_after_r2scan": {"lattice_angstrom": [[11.771, 0.0, 0.0], [0.0, 11.771, 0.0], [0.0, 0.0, 32.754]], "sites_fractional": [["Al", 0.0309, 0.0006, 0.4445], ["In", 0.2233, 0.256, 0.4593], ["Al", 0.9677, 0.4884, 0.4554], ["In", 0.2797, 0.7801, 0.4409], ["Al", 0.4947, 0.0172, 0.4417], ["In", 0.7591, 0.2615, 0.4469], ["Al", 0.5495, 0.5401, 0.4573], ["In", 0.7691, 0.7695, 0.4547], ["As", 0.0992, 0.3762, 0.4084], ["As", 0.3769, 0.1524, 0.4034], ["As", 0.125, 0.8736, 0.396], ["As", 0.4047, 0.626, 0.4085], ["As", 0.6107, 0.383, 0.4082], ["As", 0.8944, 0.1274, 0.4064], ["As", 0.6211, 0.8775, 0.4068], ["As", 0.8912, 0.6354, 0.4078], ["Al", 0.0007, 0.2521, 0.3593], ["In", 0.2618, 0.0136, 0.3581], ["Al", 0.0016, 0.7489, 0.3581], ["In", 0.2491, 0.4972, 0.364], ["Al", 0.5016, 0.2565, 0.3594], ["In", 0.7546, 0.0032, 0.3608], ["Al", 0.5071, 0.7538, 0.3598], ["In", 0.7528, 0.5057, 0.3621], ["As", 0.1142, 0.125, 0.3145], ["As", 0.3858, 0.375, 0.3145], ["As", 0.1142, 0.625, 0.3145], ["As", 0.3858, 0.875, 0.3145], ["As", 0.6142, 0.125, 0.3145], ["As", 0.8858, 0.375, 0.3145], ["As", 0.6142, 0.625, 0.3145], ["As", 0.8858, 0.875, 0.3145], ["Al", 0.0, 0.0, 0.2695], ["In", 0.25, 0.25, 0.2695], ["Al", 0.0, 0.5, 0.2695], ["In", 0.25, 0.75, 0.2695], ["Al", 0.5, 0.0, 0.2695], ["In", 0.75, 0.25, 0.2695], ["Al", 0.5, 0.5, 0.2695], ["In", 0.75, 0.75, 0.2695], ["As", 0.1142, 0.375, 0.2246], ["As", 0.3858, 0.125, 0.2246], ["As", 0.1142, 0.875, 0.2246], ["As", 0.3858, 0.625, 0.2246], ["As", 0.6142, 0.375, 0.2246], ["As", 0.8858, 0.125, 0.2246], ["As", 0.6142, 0.875, 0.2246], ["As", 0.8858, 0.625, 0.2246], ["Al", 0.0, 0.25, 0.1797], ["In", 0.25, 0.0, 0.1797], ["Al", 0.0, 0.75, 0.1797], ["In", 0.25, 0.5, 0.1797], ["Al", 0.5, 0.25, 0.1797], ["In", 0.75, 0.0, 0.1797], ["Al", 0.5, 0.75, 0.1797], ["In", 0.75, 0.5, 0.1797], ["As", 0.1142, 0.125, 0.1348], ["As", 0.3858, 0.375, 0.1348], ["As", 0.1142, 0.625, 0.1348], ["As", 0.3858, 0.875, 0.1348], ["As", 0.6142, 0.125, 0.1348], ["As", 0.8858, 0.375, 0.1348], ["As", 0.6142, 0.625, 0.1348], ["As", 0.8858, 0.875, 0.1348], ["Al", 0.9957, 0.0063, 0.0863], ["In", 0.2484, 0.2437, 0.0889], ["Al", 0.0044, 0.4957, 0.088], ["In", 0.245, 0.7485, 0.0889], ["Al", 0.503, 0.9996, 0.0895], ["In", 0.7495, 0.2472, 0.087], ["Al", 0.5064, 0.4936, 0.0929], ["In", 0.7498, 0.7525, 0.089], ["As", 0.1001, 0.3516, 0.0432], ["As", 0.3889, 0.1211, 0.0432], ["As", 0.1073, 0.8759, 0.0412], ["As", 0.3838, 0.6055, 0.0521], ["As", 0.612, 0.3805, 0.0431], ["As", 0.8735, 0.1252, 0.0355], ["As", 0.6148, 0.8795, 0.0426], ["As", 0.8905, 0.6295, 0.0453], ["Al", 0.9591, 0.2743, 0.9885], ["In", 0.2882, 0.954, 0.0039], ["Al", 0.9628, 0.7754, 0.9973], ["In", 0.2604, 0.4684, 0.0082], ["Al", 0.4839, 0.2668, 0.9989], ["In", 0.7415, 0.9929, 0.9864], ["Al", 0.5013, 0.7282, 0.0103], ["In", 0.7504, 0.5117, 0.0012], ["Ga", 0.5188, 0.178, 0.7418], ["Ti", 0.387, 0.4906, 0.6297], ["O", 0.3589, 0.2072, 0.7448], ["O", 0.4799, 0.5169, 0.5048], ["O", 0.6766, 0.6208, 0.6208], ["O", 0.2527, 0.614, 0.6174], ["O", 0.8409, 0.8435, 0.9762], ["O", 0.8496, 0.5469, 0.5391], ["Ga", 0.1336, 0.5047, 0.6238], ["Ga", 0.0353, 0.9349, 0.8713], ["Ga", 0.4781, 0.8234, 0.8577], ["O", 0.2242, 0.3076, 0.8131], ["O", 0.8206, 0.3835, 0.8817], ["O", 0.2005, 0.868, 0.5931], ["Ga", 0.9874, 0.6006, 0.5547], ["O", 0.2723, 0.4276, 0.4836], ["O", 0.0221, 0.2639, 0.8529], ["Ga", 0.7757, 0.0099, 0.8763], ["O", 0.599, 0.5291, 0.8883], ["O", 0.1411, 0.5708, 0.9847], ["Ga", 0.296, 0.0284, 0.8968], ["O", 0.1089, 0.7821, 0.6649], ["O", 0.1389, 0.0516, 0.8902], ["Ga", 0.711, 0.7586, 0.6431], ["Ga", 0.2082, 0.7745, 0.5449], ["O", 0.5253, 0.1703, 0.5666], ["Ga", 0.6655, 0.4015, 0.8709], ["Ti", 0.6243, 0.1264, 0.5262], ["O", 0.542, 0.9665, 0.8509], ["Ga", 0.1602, 0.4813, 0.7239], ["Ga", 0.9183, 0.3402, 0.7381], ["Ga", 0.078, 0.9725, 0.7799], ["Ga", 0.0868, 0.7288, 0.7585], ["O", 0.4849, 0.753, 0.9093], ["Ga", 0.0272, 0.6404, 0.8544], ["Ga", 0.3959, 0.3824, 0.5164], ["Ga", 0.2934, 0.1975, 0.5479], ["O", 0.2518, 0.4002, 0.6385], ["O", 0.3818, 0.9296, 0.4584], ["O", 0.151, 0.2435, 0.5247], ["Ga", 0.4572, 0.7188, 0.6902], ["O", 0.0404, 0.7493, 0.5455], ["O", 0.1394, 0.2147, 0.6849], ["O", 0.3594, 0.7138, 0.8364], ["Ga", 0.119, 0.0059, 0.596], ["Ga", 0.8627, 0.2727, 0.839], ["O", 0.8857, 0.7076, 0.8686], ["O", 0.0083, 0.7409, 0.9474], ["O", 0.1991, 0.8479, 0.4958], ["Ga", 0.1947, 0.3918, 0.8603], ["Ga", 0.1096, 0.93, 0.6869], ["O", 0.001, 0.6414, 0.7985], ["O", 0.597, 0.7887, 0.681], ["O", 0.7607, 0.9124, 0.8319], ["O", 0.4309, 0.5752, 0.6714], ["Ti", 0.6238, 0.6528, 0.922], ["O", 0.1685, 0.5439, 0.8483], ["O", 0.3109, 0.4396, 0.7349], ["O", 0.0045, 0.6033, 0.6127], ["O", 0.6085, 0.1018, 0.783], ["Ga", 0.7257, 0.2734, 0.6736], ["Ga", 0.7526, 0.7544, 0.8409], ["Ga", 0.8021, 0.3786, 0.5287], ["O", 0.585, 0.5401, 0.7581], ["Ga", 0.4429, 0.6485, 0.5452], ["Ga", 0.2362, 0.809, 0.8379], ["O", 0.5908, 0.7357, 0.8303], ["O", 0.754, 0.053, 0.5467], ["O", 0.1721, 0.8407, 0.7883], ["O", 0.0462, 0.5562, 0.4942], ["O", 0.5118, 0.3002, 0.7861], ["O", 0.202, 0.6261, 0.7459], ["O", 0.767, 0.1497, 0.8491], ["Ga", 0.8822, 0.119, 0.5655], ["O", 0.6735, 0.6108, 0.4743], ["O", 0.7719, 0.5749, 0.9408], ["Ga", 0.2293, 0.1457, 0.724], ["O", 0.3951, 0.1509, 0.9079], ["Ga", 0.7361, 0.032, 0.6362], ["Ga", 0.867, 0.7867, 0.9206], ["Ga", 0.5043, 0.2215, 0.6196], ["O", 0.069, 0.3748, 0.7503], ["O", 0.8198, 0.4595, 0.7484], ["O", 0.5997, 0.7114, 0.5453], ["O", 0.3773, 0.1785, 0.6511], ["O", 0.4695, 0.5538, 0.5883], ["O", 0.3741, 0.3437, 0.9729], ["Ga", 0.3568, 0.3487, 0.7807], ["O", 0.2747, 0.6359, 0.5297], ["O", 0.3833, 0.7985, 0.9903], ["O", 0.9957, 0.0016, 0.5583], ["O", 0.1913, 0.2948, 0.9059], ["O", 0.1023, 0.7886, 0.8671], ["O", 0.9428, 0.9163, 0.4739], ["Ga", 0.2268, 0.2433, 0.638], ["O", 0.2159, 0.1314, 0.5958], ["O", 0.7113, 0.887, 0.6078], ["Ga", 0.3477, 0.7795, 0.9358], ["O", 0.3555, 0.8189, 0.6676], ["O", 0.9936, 0.1945, 0.9468], ["Ga", 0.5656, 0.1451, 0.9155], ["O", 0.1498, 0.0759, 0.4644], ["Ga", 0.6551, 0.407, 0.7625], ["O", 0.8001, 0.8039, 0.5224], ["O", 0.6413, 0.2855, 0.7222], ["O", 0.3736, 0.2322, 0.4972], ["O", 0.3287, 0.9189, 0.859], ["O", 0.8829, 0.3955, 0.9727], ["O", 0.3441, 0.429, 0.8838], ["O", 0.4456, 0.7043, 0.7467], ["O", 0.9023, 0.9388, 0.9011], ["O", 0.9956, 0.9991, 0.8238], ["Ga", 0.6271, 0.9552, 0.8047], ["Ti", 0.4259, 0.9454, 0.5657], ["O", 0.8626, 0.3959, 0.4749], ["O", 0.7475, 0.9782, 0.6872], ["O", 0.863, 0.1223, 0.6216], ["O", 0.0367, 0.8931, 0.7337], ["O", 0.6833, 0.0373, 0.9224], ["O", 0.9194, 0.2531, 0.7855], ["O", 0.3208, 0.0356, 0.5367], ["Ti", 0.9882, 0.6722, 0.666], ["O", 0.1017, 0.4675, 0.5638], ["Ga", 0.329, 0.5713, 0.8573], ["Ga", 0.8842, 0.4746, 0.923], ["Ga", 0.1188, 0.629, 0.936], ["O", 0.8594, 0.7413, 0.6572], ["O", 0.7053, 0.2582, 0.5094], ["Ga", 0.2453, 0.7606, 0.6353], ["O", 0.7346, 0.3951, 0.6393], ["Ga", 0.2619, 0.9904, 0.4875], ["O", 0.5858, 0.6483, 0.9768], ["O", 0.5868, 0.0889, 0.4742], ["O", 0.5612, 0.9521, 0.539], ["O", 0.2606, 0.666, 0.9137], ["Ga", 0.3896, 0.0166, 0.6681], ["O", 0.7114, 0.7707, 0.9032], ["O", 0.7091, 0.3515, 0.8156], ["Ti", 0.6351, 0.4776, 0.6107], ["O", 0.5101, 0.3782, 0.6313], ["O", 0.5039, 0.0378, 0.708], ["O", 0.051, 0.0248, 0.6474], ["O", 0.9086, 0.2722, 0.5507], ["Ga", 0.9502, 0.8689, 0.526], ["O", 0.5745, 0.2024, 0.9658], ["Ga", 0.5971, 0.6899, 0.775], ["O", 0.351, 0.3377, 0.5681], ["Ga", 0.3456, 0.3048, 0.9192], ["Ga", 0.0597, 0.3096, 0.5621], ["O", 0.4466, 0.9777, 0.6178], ["O", 0.0804, 0.5222, 0.6776], ["O", 0.1308, 0.119, 0.7673], ["O", 0.2506, 0.0056, 0.6971], ["O", 0.0601, 0.282, 0.6173], ["Ga", 0.1849, 0.5153, 0.5144], ["O", 0.5803, 0.2625, 0.8758], ["O", 0.3753, 0.4994, 0.8072], ["O", 0.8824, 0.2546, 0.6914], ["Ga", 0.6208, 0.9264, 0.7107], ["Ga", 0.0809, 0.2528, 0.7946], ["Ga", 0.3553, 0.582, 0.76], ["O", 0.9679, 0.6648, 0.7241], ["O", 0.016, 0.541, 0.9029], ["Ga", 0.0734, 0.1925, 0.9012], ["Ga", 0.6204, 0.2139, 0.8224], ["O", 0.6425, 0.1648, 0.6433], ["O", 0.2921, 0.9307, 0.9403], ["O", 0.3852, 0.7964, 0.5573], ["Ga", 0.8753, 0.603, 0.7648], ["O", 0.6718, 0.4514, 0.5551], ["Ga", 0.6768, 0.8556, 0.553], ["Ga", 0.9902, 0.1831, 0.6552], ["O", 0.6153, 0.8591, 0.7609], ["O", 0.7611, 0.6821, 0.7884], ["Ga", 0.7013, 0.5991, 0.531]]}, "definitions": "The barrier for holes is the channel's valence edge less the insulator's, and that for electrons is the insulator's conduction edge less the channel's. By our own rule, the glass's valence edge passes over one filled level for every 20 anions, which in oxides usually puts it 0.2 to 0.7 eV under the highest, and with nitrogen can put it further. Its conduction edge passes over up to as many empty levels that are spread over fewer than ten atoms.", "run_times": ["r²SCAN and HSE06 on the channel's crystal in our DFT code (8 atoms): 322 s on 16 vCPUs (Intel Xeon).", "melt, quench and vibrations of the glass with PET-MAD, 6 runs (120 atoms): 1,070 to 3,274 s each on 4 vCPUs (AMD EPYC, Intel Xeon).", "r²SCAN relaxation of the glass in our DFT code, 6 runs (120 atoms): 166 to 704 s each on 16 vCPUs (AMD EPYC, Intel Xeon).", "levels of the glass in our DFT code, once with HSE06 and twice with dielectric-dependent PBE0, 6 runs (120 atoms): 421 to 1,448 s each on 16 vCPUs (AMD EPYC, Intel Xeon).", "melt and quench of the insulator on the channel with PET-MAD, 10 runs (263 atoms): 583 to 2,825 s each on 16 vCPUs (AMD EPYC, Intel Xeon).", "r²SCAN relaxation of the stack in our DFT code, 10 runs (263 atoms): 262 to 551 s each on 16 vCPUs (AMD EPYC, Intel Xeon)."]}